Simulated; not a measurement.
{"formula": "Ba2InAsTe5", "space_group": "Cmc2_1", "property": "refractive index and optical absorption", "method": {"name": "r²SCAN+rVV10 by independent particles, moved to HSE06's gap, without excitons, local fields, phonons or spin–orbit coupling", "program": "dft", "known_error": "In our tests on 54 crystals with direct gaps over 1.2 eV, it missed the refractive index measured below the gap by 3% on average, while Abbe numbers were about a quarter too high, and absorption near the edge was often only half the measured."}, "notes": ["If p, d or f levels of Te form a band edge, spin–orbit coupling mixes them, which can brighten a weak or forbidden transition, though not one that parity forbids, and can shrink the spread between polarisations.", "The onsets share the error of HSE06's gap. In our tests on 150 semiconductors to which it gave 1 to 4 eV, HSE06 missed the measured gap by 0.3 eV on average, and was up to about 1 eV too narrow in ionic ones.", "The remaining notes are on the crystal's structure and ground state.", "Without spin–orbit coupling, a narrow gap in r²SCAN+rVV10 of a compound of Sb, Te, Hg or Tl can be too wide as well as too narrow.", "With spin–orbit coupling a gap in r²SCAN+rVV10 is usually too narrow, so it needn't be nearer the real one than the gap without."], "caution": "Some of these results are doubtful; see the notes after them.", "structure": {"cell": {"a": 4.503, "b": 20.308, "c": 13.859}, "sites": [["Ba", "4a", 0, 0.1132, 0], ["Ba", "4a", 0, 0.1309, 0.3853], ["In", "4a", 0, 0.433, 0.2405], ["As", "4a", 0, 0.2208, 0.6683], ["Te", "4a", 0, 0.047, 0.6244], ["Te", "4a", 0, 0.281, 0.0369], ["Te", "4a", 0, 0.3039, 0.3184], ["Te", "4a", 0, 0.3503, 0.6906], ["Te", "4a", 0, 0.4969, 0.911]], "relaxed_in": "r²SCAN+rVV10", "starting_structure": "a calculated one from the Alexandria database"}, "values": {"refractive_index_at_long_wavelengths": 3.2, "electronic_permittivity": 10.3, "refractive_index_at_589_nm": 4.46, "refractive_index_at_589_nm_by_polarisation": {"along a": 5.2, "along b": 3.34, "along c": 4.71}, "birefringence_at_long_wavelengths": 0.56, "birefringence_at_589_nm": 1.855, "abbe_number": null, "onset_of_direct_absorption_at_1_per_μm_eV": 1.68, "onset_above_band_gap_eV": 0.34, "onset_of_direct_absorption_at_10_per_μm_eV": 1.9, "direct_absorption_at_589_nm_per_μm": 26, "efficiency_of_an_ideal_solar_cell_0.5_μm_thick_by_direct_absorption_percent": 22.4}, "ground_state": {"method": "r²SCAN+rVV10", "program": "dft", "energy_above_hull_meV_per_atom": 26, "magnetic_order": "none"}, "notes_on_the_results": {"notes": ["Every transition is moved up by 0.34 eV, which makes the least direct gap 1.58 eV, as in HSE06. The band gap in HSE06 is 1.34 eV, and without phonons nothing is absorbed between the two.", "The transition across r²SCAN+rVV10's least direct gap, at Γ, is weak: its Kane energy 2|p|²/m is 0.25 eV, as a mean over polarisations (0.00 along a, 0.00 along b and 0.76 along c). That is summed over the 2 transitions within about 0.03 eV of the lowest. The first transition at that point whose mean Kane energy is 1 eV or more lies 0.16 eV higher.", "Some polarisation reaches 1 per μm at 1.63 eV, and at 1.79 eV all of them do, a spread of 0.16 eV. By axis, it is first reached at 1.71 eV along a, 1.79 eV along b and 1.63 eV along c.", "Up to 9 eV, the mean ε₂, smoothed by 0.1 eV, has peaks of 14 at 2.8 eV and 9.2 at 5.2 eV.", "Light of 589 nm lies above the direct gap, so the index there is the real part of a complex one, which we haven't tested and which can change fast with the wavelength. The mean index doesn't rise from 656 nm to 486, where it is 4.23 and 3.87, so it has no Abbe number.", "Sunlight (AM1.5G) offers 34.9 mA/cm² above the band gap of 1.34 eV, of which a film 500 nm thick on a mirror, with no reflection at its front, absorbs 23.5 by direct transitions. With only the radiative loss of a perfect absorber with that gap, a film's efficiency would be 22.4%.", "Spin–orbit coupling, which is left out, narrows the least direct gap by 0.30 eV, and may move the onsets by as much. A solar cell's efficiency could be far from this one."]}, "run_times": {"this_property": ["HSE06 single point with band energies (18 atoms, 24 k-points, bands at 5 k-points): 58 s on 32 vCPUs (AMD EPYC).", "r²SCAN+rVV10 single point with independent-particle optics (18 atoms, 24 k-points, 256 bands, k·p interpolation between the k-points): 3.5 min on 4 vCPUs (AMD EPYC).", "r²SCAN+rVV10 single point with independent-particle optics (18 atoms, 24 k-points, 1 k-point for the optics, 51 empty bands): 2.1 min on 4 vCPUs (AMD EPYC).", "Together these used 53 vCPU-minutes."]}}